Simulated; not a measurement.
{"formula": "KPb2F5", "space_group": "Cmcm", "property": "refractive index and optical absorption", "method": {"name": "r²SCAN by independent particles, moved to HSE06's gap, without excitons, local fields, phonons or spin–orbit coupling", "program": "dft", "known_error": "In our tests on 54 crystals with direct gaps over 1.2 eV, it missed the refractive index measured below the gap by 3% on average, while Abbe numbers were about a quarter too high, and absorption near the edge was often only half the measured."}, "notes": ["If p, d or f levels of Pb form a band edge, spin–orbit coupling mixes them, which can brighten a weak or forbidden transition, though not one that parity forbids, and can shrink the spread between polarisations.", "The onsets share the error of HSE06's gap. In our tests on ten halides of Tl or Pb, HSE06 without spin–orbit coupling missed the measured gap by 0.3 eV on average, either way.", "In our tests on five halides of Tl or Pb, HSE06's gap with the coupling was 0.4 to 1.0 eV narrower than the measured one.", "Coordinates of k are in the reciprocal axes of the conventional cell.", "The remaining notes are on the crystal's structure and ground state.", "Without spin–orbit coupling, the gap in r²SCAN of a halide of Tl or Pb is typically about 10% too narrow.", "With spin–orbit coupling a gap in r²SCAN is usually too narrow, so it needn't be nearer the real one than the gap without."], "caution": "Some of these results are doubtful; see the notes after them.", "structure": {"cell": {"a": 4.68, "b": 12.439, "c": 12.79}, "sites": [["K", "4c", 0, 0.1875, 0.25], ["Pb", "8f", 0, 0.1384, 0.5673], ["F", "4c", 0, 0.7897, 0.25], ["F", "8f", 0, 0.0506, 0.0997], ["F", "8f", 0, 0.2982, 0.0602]], "relaxed_in": "r²SCAN", "starting_structure": "a calculated one from the Alexandria database"}, "values": {"refractive_index_at_long_wavelengths": 1.58, "electronic_permittivity": 2.51, "refractive_index_at_589_nm": 1.61, "refractive_index_at_589_nm_by_polarisation": {"along a": 1.62, "along b": 1.61, "along c": 1.61}, "birefringence_at_long_wavelengths": 0.004, "birefringence_at_589_nm": 0.009, "abbe_number": 31, "onset_of_direct_absorption_at_1_per_μm_eV": 5.24, "onset_above_band_gap_eV": 0.27, "onset_of_direct_absorption_at_10_per_μm_eV": 5.49, "direct_absorption_at_589_nm_per_μm": 0, "efficiency_of_an_ideal_solar_cell_0.5_μm_thick_by_direct_absorption_percent": 0.0}, "ground_state": {"method": "r²SCAN", "program": "dft", "energy_above_hull_meV_per_atom": 72, "magnetic_order": "none"}, "notes_on_the_results": {"notes": ["Every transition is moved up by 0.77 eV, which makes the least direct gap 4.97 eV, as in HSE06. That is also its band gap, to within 0.02 eV.", "The transition across r²SCAN's least direct gap, at the zone-boundary point k = (0.5, 0.5, 0), is forbidden or nearly so: its Kane energy 2|p|²/m is under 0.01 eV. The first transition at that point whose mean Kane energy is 1 eV or more lies 0.55 eV higher.", "Some polarisation reaches 1 per μm at 5.20 eV, and at 5.37 eV all of them do, a spread of 0.18 eV. By axis, it is first reached at 5.23 eV along a, 5.20 eV along b and 5.37 eV along c.", "Up to 12 eV, the mean ε₂, smoothed by 0.1 eV, has peaks of 3.2 at 6.7 eV and 2.8 at 8.1 eV.", "Spin–orbit coupling, which is left out, narrows the least direct gap by 0.38 eV, and may move the onsets by as much."]}, "run_times": {"this_property": ["HSE06 single point with band energies (16 atoms, 24 k-points, bands at 2 k-points): 17 s on 16 vCPUs (Intel Xeon).", "r²SCAN single point with independent-particle optics (16 atoms, 48 k-points, 24-point k-mesh for the optics, 141 bands, k·p interpolation between the k-points): 2.1 min on 4 vCPUs (Intel Xeon).", "r²SCAN single point with independent-particle optics (16 atoms, 48 k-points, 1 k-point for the optics, 36 empty bands): 42 s on 4 vCPUs (Intel Xeon).", "Together these used 16 vCPU-minutes."]}}